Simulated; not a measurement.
{"reaction": "[Ti(OH)₄(H₂O)₂] + H₂PO₂⁻ + H⁺ ⇌ [Ti(H₂PO₂)(OH)₃(H₂O)₂] + H₂O", "what": "Exchange of hydroxide, oxide or water for H₂PO₂⁻, and a proton, to give Ti(IV) with 1 × hypophosphite, at a net charge of 0", "ligand": {"name": "hypophosphite", "as_a_neutral_molecule": "H₃PO₂", "SMILES_without_its_movable_protons,_and_with_its_donors_numbered": "[O-:1][PH2]=[O:2]"}, "about": "An equilibrium in water at 25 °C and infinite dilution, of the sort that decides what wet etches, cleans and polishes dissolve and keep in solution. A complex here has one central atom, and is given in its lowest form found, with whatever number of bound waters that has. Ions and ligands are crossed to fill series, so many of these species would really precipitate, polymerise or react further, or form too slowly to be seen, and none of that is considered.", "series": ["Exchange of hydroxide, oxide or water for H₂PO₂⁻, and a proton, to give M(IV) with 1 × hypophosphite, at a net charge of 0", "Exchange of hydroxide, oxide or water for L, with a charge of −1, and a proton, to give Ti(IV) with 1 × L, at a net charge of 0", "Exchange of hydroxide, oxide or water for H₂PO₂⁻, and a proton, to give Ti(IV) with n × hypophosphite, at a net charge of 0", "Exchange of hydroxide, oxide or water for H₂PO₂⁻, and a proton, to give Ti(IV) with 1 × hypophosphite, at a net charge of q"], "method": {"solvent": "There are two models of the water, both inside a continuum. The fuller one gives each solute 12 explicit outer waters, beyond any that are bound to its centre. The other has no outer waters. The continuum has no hydrogen bonds, and hydrates small or highly charged ions too weakly, so without outer waters a reaction that neutralises charge is often too favourable by many powers of ten.", "structures": "The learned potential OrbMol-v2, with a cheap continuum and corrections from DFT, searched the number of bound waters, the donors, the protons' places, the shape and the conformation. The lowest forms were then relaxed in B3LYP-D4 by PySCF, in C-PCM water with SMD's radii, with def2-SVP on H to F, def2-TZVP on heavier atoms (less the main groups' f functions), and diffuse functions on N, chalcogens and halogens. They were ranked by their free energy in ωB97M-V, the main method, less 8 kJ/mol for each bound water, which is our estimate of its gain from outer waters. The lowest was given outer waters, as were any close second and any likely form with one or two more bound waters, which may last only among outer ones. The lowest of those was then taken, by that method and the potential's vibrations, or by DFT's own where those were in doubt. It's used in every method. The model with no outer waters uses the form from which that cluster was begun, which needn't be its own lowest. Except under its clusters, a species is described below as it is with no outer waters.", "outer_waters": "The learned potential searched about 250 arrangements of the outer waters on that form, and B3LYP-D4 relaxed the whole of the likeliest cluster in which the solute keeps its protons and ligands. Its vibrations are from one-sided differences of DFT's forces, less the potential's estimate of their anharmonic error. A solute X has the chemical potential of X(H₂O)₁₂, less that of (H₂O)₁₂ at a twelfth of the liquid's concentration. One minimum so stands for the liquid's many arrangements. Bound waters may come off as it relaxes, which leaves more than 12 outer ones, and those further ones are subtracted at water's own chemical potential. The solute's conformation isn't searched again among the waters, so it may keep an inner hydrogen bond that they would really open. A free ligand, or an ion with only water's ligands, usually has the mean of two or three independent searches. Any CCSD(T) value with outer waters is ωB97M-V's, plus what CCSD(T) changes in the reaction without them, in which each proton is for this counted as H₃O⁺ less H₂O. There is none if a species has another form among the waters.", "free_energies": "All methods share the terms for nuclear motion: a rigid rotor with B3LYP-D4's unscaled harmonic vibrations, from differences of its forces, with Grimme's free-rotor entropy for modes under about 100 cm⁻¹. Small imaginary wavenumbers, which waters' nearly free turns often give, count as real. The terms include the spin's multiplicity and the symmetry number, which for a complex and its clusters is that of its donors on the nearest ideal polyhedron, halved if it's chiral and its ligand isn't. A linear complex has the whole molecule's, if that is larger. Other forms, conformers and orbital degeneracy aren't counted. Solutes are at 1 mol/L, and water is the pure liquid.", "stand_ins": "So it searched again, with a closed-shell element standing in for the centre, for the outer waters of [Ti(OH)₄(H₂O)₂], and for the outer waters of [Ti(H₂PO₂)(OH)₃(H₂O)₂]. DFT relaxed both results with the real element, and the second was taken if it was clearly lower or a new form.", "energies": "Final energies are single points by PySCF, in the def2-TZVPD basis with density fitting, in SMD's continuum of water at 25 °C, with SMD18's radii for Br and I and at least 2 Å for each metal. Elements past Kr have def2's scalar-relativistic core potentials, and there is no other relativity, no spin–orbit coupling and no counterpoise correction. The second continuum is C-PCM, with 1.2 times the van der Waals radii (1.32 Å for H, and at least 2.4 Å for metals) and no surface tensions. The values in a vacuum are on the same structures. There most ions with two or more negative charges don't bind their last electrons, which only the basis holds in. CCSD(T) is a composite estimate of its basis limit in a vacuum, with ωB97M-V's solvation energy added: Hartree–Fock in quadruple zeta, MP2's correlation extrapolated from triple and quadruple zeta (both by PySCF), and Psi4's DLPNO-CCSD(T) less its local MP2 in triple zeta, with its normal cut-offs, but for a tight one on pairs and looser ones on triples. The bases are jun-cc-pV(n+d)Z for H, B to F and Al to Cl, cc-pwCVnZ for the d block, and aug-cc-pwCVnZ less its highest diffuse shell for the heavier p block, with core potentials from Cu on. The d block's outer cores and the heavier p block's d shells are correlated, and other cores are frozen. On 14 small reactions of ours, the local approximation was 0.014 eV (0.6% of their mean size) from canonical CCSD(T) on average, and at most 0.04 eV (3%), and bound every complex a little too weakly. The local approximation can err more for a metal's oxo ions than for other species. On seven such reactions it was within 0.04 eV of canonical CCSD(T) for four, and off by 1.0, 2.2 and 2.3 powers of ten for the rest, the last being for HMnO₄'s pKa with no outer waters, which it puts at −2.0 against the canonical −4.3 (about 50% off).", "water": "With outer waters, a water molecule's chemical potential is the step from (H₂O)₁₂ to (H₂O)₁₃, by the means of about 16 searches of each. Without them, it's that of one molecule in the continuum, at 55.34 mol/L.", "protons": "With outer waters, the proton's chemical potential is calculated, as the step from (H₂O)₁₂ to H⁺(H₂O)₁₂. Without them it isn't calculated: its hydration free energy is −1112.5 kJ/mol, which Tissandier and colleagues derived from measurements (as given by Kelly, Cramer and Truhlar, J. Phys. Chem. B 111, 408).", "properties": "Charges, spins and Wiberg's bond orders are of ωB97M-V's orbitals in SMD, in intrinsic atomic orbitals that are built on the free atoms' Hartree–Fock orbitals. The frontier levels are that calculation's too, where the lowest empty one is often a diffuse state, and the dipole is about the centre of mass.", "tests": "Of 464 species that were searched again with twice the starts, 13 came out over 14 kJ/mol lower with outer waters, which is 2.5 powers of ten in a constant, and 13 as much higher. The largest fall was 25 kJ/mol. Of 925 searches of outer waters on ions that had several, 1 ended over 25 kJ/mol above their middle one, or the lower of two. Such a stray is left out, but wouldn't be noticed in a complex with a ligand, which nearly always has only one. In 189 reactions with no outer waters, ωB97M-V/def2-QZVPPD was 2.9 kJ/mol from the main method on average (4.2% of their free energies' mean size). In 189 reactions with no outer waters, ωB97M-V by Psi4 was 0.9 kJ/mol from the main method on average (1.3% of their free energies' mean size).", "runs": "The runs below include those on rival forms, whose warnings needn't apply to the forms that are used."}, "results": [{"model": "with 12 outer waters", "equation": "[Ti(OH)₄(H₂O)₂] + H₂PO₂⁻ + H⁺ ⇌ [Ti(H₂PO₂)(OH)₃(H₂O)₂] + H₂O", "known_error": "We found too few measured constants of this sort to check it. As a rough guide, this is the check of our binding constants. Against 553 binding constants that were measured, or follow from measured constants, ωB97M-V's values with 12 outer waters were 2.5 powers of ten off on average (50% of their mean size), with a mean error of +1.8.", "scatter": "Independent searches of one solute's outer waters scatter by about 6 kJ/mol, which here is a standard deviation of about 1.4 in the value.", "log₁₀ K of exchange": {"ωB97M-V": 9.5, "PBE0-D3(BJ)": 8.3, "r²SCAN-D4": 6.9, "CCSD(T)": 10.6}, "agreement": "The 4 methods agree in sign, and span 3.7, or 39% of ωB97M-V's value. They share the structures and the model of the water, whose errors aren't in that spread."}, {"model": "with no outer waters", "equation": "[Ti(OH)₄(H₂O)₂] + H₂PO₂⁻ + H⁺ ⇌ [Ti(H₂PO₂)(OH)₃(H₂O)₂] + H₂O", "known_error": "We found too few measured constants of this sort to check it. As a rough guide, this is the check of our binding constants. Against 553 binding constants that were measured, or follow from measured constants, ωB97M-V's values with no outer waters were 9.3 powers of ten off on average (185% of their mean size), with a mean error of +9.3.", "log₁₀ K of exchange": {"ωB97M-V": 10.0, "PBE0-D3(BJ)": 12.9, "r²SCAN-D4": 11.4, "LC-ωPBE-D3(BJ)": 13.3, "CCSD(T)": 12.8}, "agreement": "The 5 methods agree in sign, and span 3.3, or 33% of ωB97M-V's value. They share the structures and the model of the water, whose errors aren't in that spread.", "in_another_continuum": {"ωB97M-V in C-PCM": 12.5}}], "free_energy's_parts_kJ_per_mol": {"ωB97M-V energy in a vacuum": -1526.3, "ωB97M-V SMD solvation": 288.7, "the protons' cited hydration": 1112.5, "B3LYP-D4 nuclear motion, with spin and symmetry": 67.8, "total with no outer waters": -57.3, "ωB97M-V change to the model with outer waters": 3.2, "total with 12 outer waters": -54.2}, "species": [{"species": "[Ti(OH)₄(H₂O)₂]", "spin": "singlet", "coordination_number": 6, "shape": "distorted octahedral", "opposite_each_other": ["H₂O and OH", "H₂O and OH", "OH and OH"], "bonds_to_the_centre": [{"donor": "OH", "B3LYP-D4_lengths_Å": [1.843, 1.851, 1.873, 1.9], "ωB97M-V_bond_orders": [0.96, 0.92, 0.86, 0.77]}, {"donor": "H₂O", "B3LYP-D4_lengths_Å": [2.32, 2.424], "ωB97M-V_bond_orders": [0.22, 0.17]}], "ωB97M-V_charges_e": {"Ti": 1.49, "OH, on average": -0.43, "H₂O, on average": 0.12}, "most_positive_proton": {"on": "O", "ωB97M-V_charge_e": 0.427, "B3LYP-D4_bond_length_Å": 0.97}, "ωB97M-V_levels_eV": {"highest filled": -10.737, "lowest empty": 0.595}, "ωB97M-V_dipole_D": 10.85, "ωB97M-V_SMD_solvation_energy_kJ_per_mol": -156.3, "CCSD_T1_diagnostic": 0.0224, "B3LYP-D4_zero_point_energy_kJ_per_mol": 260.5, "symmetry_number": 2, "searched": {"relaxations by the learned potential": 264, "constitutions ranked by DFT": 17, "forms that DFT began to relax": 7}, "other_forms": [{"form": "[Ti(OH)₄]", "spin": "singlet", "shape": "tetrahedral", "donors": {"OH": 4}, "free_energy_above_it_with_no_outer_waters_kJ_per_mol": {"ωB97M-V": -23.2, "PBE0-D3(BJ)": -31.7, "r²SCAN-D4": -17.3, "LC-ωPBE-D3(BJ)": -33.4}}, {"form": "[Ti(OH)₄(H₂O)]", "spin": "singlet", "shape": "trigonal bipyramidal", "donors": {"OH": 4, "H₂O": 1}, "free_energy_above_it_with_no_outer_waters_kJ_per_mol": {"ωB97M-V": -15.1, "PBE0-D3(BJ)": -18.9, "r²SCAN-D4": -11.7, "LC-ωPBE-D3(BJ)": -19.8}}], "forms_compared_with_outer_waters": {"about": "Each is from its own search, and as DFT left it. Their free energies are by ωB97M-V and the learned potential's vibrations, and are unsure by about 10 kJ/mol. ", "forms": [{"form": "[Ti(OH)₄(H₂O)₂]", "spin": "singlet", "shape": "octahedral", "donors": {"OH": 4, "H₂O": 2}, "free_energy_kJ_per_mol": 0}, {"form": "[Ti(OH)₄(H₂O)]", "spin": "singlet", "shape": "trigonal bipyramidal", "donors": {"OH": 4, "H₂O": 1}, "free_energy_kJ_per_mol": 0}, {"form": "[Ti(OH)₄]", "spin": "singlet", "shape": "tetrahedral", "donors": {"OH": 4}, "free_energy_kJ_per_mol": 4}]}, "its_clusters_with_outer_waters": [{"hydrogen_bonds_given_to_the_outer_waters": 8, "hydrogen_bonds_taken_from_them": 6, "ωB97M-V_charge_on_them_e": 0.03, "B3LYP-D4_bonds_to_the_centre_Å": {"OH": [1.845, 1.846, 1.859, 1.969], "H₂O": [2.232, 2.536]}, "ωB97M-V_chemical_potential_less_that_with_no_outer_waters_kJ_per_mol": 7.1}, {"hydrogen_bonds_given_to_the_outer_waters": 6, "hydrogen_bonds_taken_from_them": 6, "ωB97M-V_charge_on_them_e": 0.01, "B3LYP-D4_bonds_to_the_centre_Å": {"OH": [1.823, 1.834, 1.872, 1.958], "H₂O": [2.372, 2.415]}, "ωB97M-V_chemical_potential_less_that_with_no_outer_waters_kJ_per_mol": -1.8}]}, {"species": "H₂PO₂⁻", "spin": "singlet", "ωB97M-V_most_negative_donor's_charge_e": -1.17, "ωB97M-V_levels_eV": {"highest filled": -9.719, "lowest empty": 1.41}, "ωB97M-V_dipole_D": 4.06, "ωB97M-V_SMD_solvation_energy_kJ_per_mol": -283.7, "CCSD_T1_diagnostic": 0.017, "B3LYP-D4_zero_point_energy_kJ_per_mol": 67.7, "symmetry_number": 2, "searched": {"relaxations by the learned potential": 132, "constitutions ranked by DFT": 1, "forms that DFT began to relax": 1}, "its_clusters_with_outer_waters": [{"hydrogen_bonds_given_to_the_outer_waters": 0, "hydrogen_bonds_taken_from_them": 6, "ωB97M-V_charge_on_them_e": -0.4, "ωB97M-V_chemical_potential_less_that_with_no_outer_waters_kJ_per_mol": -8.1}, {"hydrogen_bonds_given_to_the_outer_waters": 0, "hydrogen_bonds_taken_from_them": 6, "ωB97M-V_charge_on_them_e": -0.4, "ωB97M-V_chemical_potential_less_that_with_no_outer_waters_kJ_per_mol": -12.8}, {"hydrogen_bonds_given_to_the_outer_waters": 0, "hydrogen_bonds_taken_from_them": 6, "ωB97M-V_charge_on_them_e": -0.41, "ωB97M-V_chemical_potential_less_that_with_no_outer_waters_kJ_per_mol": -16.1}]}, {"species": "[Ti(H₂PO₂)(OH)₃(H₂O)₂]", "spin": "singlet", "coordination_number": 6, "shape": "distorted octahedral", "opposite_each_other": ["H₂O and OH", "H₂O and OH", "O of H₂PO₂ and OH"], "bonds_to_the_centre": [{"donor": "O of H₂PO₂", "B3LYP-D4_lengths_Å": [2.005], "ωB97M-V_bond_orders": [0.5]}, {"donor": "OH", "B3LYP-D4_lengths_Å": [1.829, 1.842, 1.843], "ωB97M-V_bond_orders": [1.0, 0.95, 0.95]}, {"donor": "H₂O", "B3LYP-D4_lengths_Å": [2.23, 2.277], "ωB97M-V_bond_orders": [0.26, 0.22]}], "ωB97M-V_charges_e": {"Ti": 1.48, "H₂PO₂": -0.58, "OH, on average": -0.38, "H₂O, on average": 0.11}, "most_positive_proton": {"on": "O", "ωB97M-V_charge_e": 0.433, "B3LYP-D4_bond_length_Å": 0.971}, "ωB97M-V_levels_eV": {"highest filled": -10.581, "lowest empty": 0.466}, "ωB97M-V_dipole_D": 4.73, "ωB97M-V_SMD_solvation_energy_kJ_per_mol": -120.5, "CCSD_T1_diagnostic": 0.0215, "B3LYP-D4_zero_point_energy_kJ_per_mol": 303.0, "symmetry_number": 1, "searched": {"relaxations by the learned potential": 176, "constitutions ranked by DFT": 25, "forms that DFT began to relax": 9}, "other_forms": [{"form": "[TiO(H₂PO₂)(OH)(H₂O)₂]", "spin": "singlet", "shape": "trigonal bipyramidal", "donors": {"O of H₂PO₂": 1, "O": 1, "OH": 1, "H₂O": 2}, "free_energy_above_it_with_no_outer_waters_kJ_per_mol": {"ωB97M-V": 9.1, "PBE0-D3(BJ)": 7.4, "r²SCAN-D4": 17.3, "LC-ωPBE-D3(BJ)": 1.0}}, {"form": "[Ti(H₂PO₂)(OH)₃]", "spin": "singlet", "shape": "tetrahedral", "donors": {"O of H₂PO₂": 1, "OH": 3}, "free_energy_above_it_with_no_outer_waters_kJ_per_mol": {"ωB97M-V": 14.9, "PBE0-D3(BJ)": 6.9, "r²SCAN-D4": 19.6, "LC-ωPBE-D3(BJ)": 6.7}}], "B3LYP-D4_harmonic_wavenumbers_cm⁻¹": "24 68 79 102 116 132 159 171 179 207 211 225 236 252 260 268 278 291 328 370 437 454 468 544 561 565 599 628 664 667 799 894 903 1009 1091 1119 1170 1574 1588 2455 2461 3284 3751 3786 3790 3803 3808 3827", "B3LYP-D4_atoms_Å": "Ti 0.000 0.000 0.000; O -0.731 -0.080 -1.866; P -1.158 -1.096 -2.941; O -0.394 -2.396 -2.926; H -2.538 -1.321 -2.786; H -1.033 -0.436 -4.176; O 0.570 -0.431 1.684; O -1.735 -1.431 0.352; O -1.151 1.369 0.446; O 1.526 0.878 -0.543; O 0.801 -2.007 -0.551; H 0.548 -1.291 2.128; H 1.533 1.338 -1.397; H -2.308 -1.149 1.083; H -1.464 -2.337 0.571; H 1.770 -2.053 -0.533; H -1.630 1.843 -0.252; H 0.514 -2.303 -1.455", "its_clusters_with_outer_waters": [{"hydrogen_bonds_given_to_the_outer_waters": 5, "hydrogen_bonds_taken_from_them": 5, "ωB97M-V_charge_on_them_e": 0.06, "B3LYP-D4_bonds_to_the_centre_Å": {"O of H₂PO₂": [2.076], "OH": [1.804, 1.857, 1.871], "H₂O": [2.169, 2.207]}, "ωB97M-V_chemical_potential_less_that_with_no_outer_waters_kJ_per_mol": -8.5}], "the_first_cluster's_B3LYP-D4_atoms_Å": "Ti 0.000 0.000 0.000; O -0.016 0.113 -2.073; P -0.092 -0.937 -3.196; O 0.841 -2.115 -3.027; H -1.422 -1.372 -3.310; H 0.175 -0.249 -4.391; O 0.051 -0.476 1.739; O -1.335 -1.664 -0.390; O -1.442 1.168 0.061; O 1.468 1.158 0.065; O 1.369 -1.689 -0.382; H 0.319 -1.329 2.189; H 1.645 1.709 -0.728; H -2.231 -1.522 0.026; H -1.014 -2.504 0.040; H 2.287 -1.458 -0.116; H -1.786 1.547 -0.764; H 1.382 -1.966 -1.328; O 0.806 -5.640 -0.501; H 0.563 -5.318 -1.407; H 1.759 -5.485 -0.424; O -0.660 -3.884 0.985; H -0.123 -3.549 1.738; H -0.093 -4.535 0.499; O 3.513 -0.461 0.804; H 2.901 0.290 0.593; H 4.376 -0.224 0.433; O -0.961 -1.794 5.105; H -1.544 -2.465 5.491; H -1.546 -1.244 4.533; O -2.312 -0.340 3.143; H -2.573 0.605 3.064; H -1.476 -0.374 2.619; O -3.654 -1.509 0.978; H -3.657 -2.472 1.191; H -3.286 -1.086 1.788; O 1.450 2.463 -2.439; H 2.214 2.306 -3.014; H 0.892 1.662 -2.538; O -0.049 -4.672 -2.890; H 0.283 -5.124 -3.680; H 0.266 -3.737 -2.975; O 0.693 -2.681 3.073; H 1.649 -2.474 3.216; H 0.199 -2.448 3.895; O 3.302 -1.882 3.183; H 3.414 -1.363 2.351; H 3.967 -2.586 3.131; O -2.673 2.283 2.264; H -2.254 1.935 1.439; H -3.575 2.521 2.003; O -3.309 -4.200 1.589; H -2.345 -4.194 1.365; H -3.710 -4.829 0.971"}], "run_times": ["a search by a learned potential (OrbMol-v2, with a cheap continuum), with single points by B3LYP-D4 in C-PCM water in PySCF, 3 runs (3 to 18 atoms): 18 to 147 s each on 8 vCPUs (AMD EPYC, Intel Xeon).", "relaxation of the likeliest forms by B3LYP-D4 in C-PCM water, in PySCF, 3 runs (15 to 18 atoms): 50 to 629 s each on 8 vCPUs (AMD EPYC, Intel Xeon).", "a search by a learned potential (OrbMol-v2, with a cheap continuum), with single points and forces by B3LYP-D4 in C-PCM water in PySCF, 2 runs (18 to 21 atoms): 146 to 628 s each on 8 vCPUs (Intel Xeon).", "relaxation of the likeliest forms by B3LYP-D4 in C-PCM water, in PySCF, 2 runs (3 to 5 atoms): 17 to 26 s each on 4 vCPUs (AMD EPYC).", "vibrations by B3LYP-D4 in C-PCM water, in PySCF, 4 runs (3 to 12 atoms): 5 to 366 s each on 4 vCPUs (AMD EPYC).", "def2-TZVPD single points in PySCF, in four functionals in SMD water, and in ωB97M-V also in C-PCM and a vacuum, 11 runs (3 to 18 atoms): 11 to 567 s each on 4 vCPUs (AMD EPYC, Intel Xeon).", "vibrations by B3LYP-D4 in C-PCM water, in PySCF, 4 runs (12 to 18 atoms): 124 to 330 s each on 16 vCPUs (AMD EPYC).", "a search for forms with more bound waters by a learned potential (OrbMol-v2, with a cheap continuum), with single points by B3LYP-D4 in C-PCM water in PySCF, 2 runs (18 to 21 atoms): 41 to 66 s each on 8 vCPUs (AMD EPYC, Intel Xeon).", "a search of outer waters by a learned potential (OrbMol-v2, with a cheap continuum), 12 runs (41 to 54 atoms): 400 to 1,191 s each on 32 vCPUs (AMD EPYC, Intel Xeon).", "relaxation with outer waters by B3LYP-D4 in C-PCM water, in PySCF, 21 runs (41 to 54 atoms): 329 to 1,223 s each on 16 vCPUs (AMD EPYC, Intel Xeon).", "a search of outer waters by a learned potential (OrbMol-v2, with a cheap continuum), with a closed-shell stand-in for the centre, 9 runs (45 to 54 atoms): 612 to 1,769 s each on 32 vCPUs (AMD EPYC, Intel Xeon).", "def2-TZVPD single points in PySCF, in three functionals in SMD water, 8 runs (45 to 51 atoms): 791 to 1,201 s each on 16 vCPUs (AMD EPYC).", "vibrations with outer waters by B3LYP-D4 in C-PCM water, in PySCF, 9 runs (41 to 54 atoms): 1,113 to 2,562 s each on 32 vCPUs (AMD EPYC, Intel Xeon).", "def2-TZVPD single points in PySCF, in three functionals in SMD water, 3 runs (41 atoms): 666 to 893 s each on 8 vCPUs (AMD EPYC, Intel Xeon).", "def2-TZVPD single points in PySCF, in three functionals in SMD water (54 atoms): 673 s on 32 vCPUs (AMD EPYC)."]}